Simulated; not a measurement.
{"material": "PbHf₀.₂₅Ti₀.₇₅O₃/NaNbO₃ on NaNbO₃(001)", "family": "junctions of perovskite oxides", "design": {"substrate": "NaNbO3", "face": "001", "first": "PbHf0.25Ti0.75O3", "second": "NaNbO3"}, "junction": "PbHf₀.₂₅Ti₀.₇₅O₃/NaNbO₃ on NaNbO₃(001)", "structure": "perovskite", "substrate": "NaNbO₃", "face": "(001)", "method": {"program": "dft", "version": "0.2.0 for most permittivities and relaxations of superlattices", "settings": "PAW at 520 eV. Each layer is relaxed in r²SCAN as a strained bulk crystal. Its band edges are those of a dielectric-dependent hybrid, which is PBE0 with its share of exact exchange set once to the inverse of the layer's electronic permittivity in r²SCAN. r²SCAN adds the shifts from a finer k-mesh and from spin–orbit coupling. The potentials at the atoms of an r²SCAN superlattice line up the two layers, whose middles are held while the interfaces relax, and the barriers are the mean of its two interfaces'."}, "check_against_measurements": {"summary": "The barrier for holes was compared with five measured junctions (Schafranek et al., 2011; Treske et al., 2015; Baniecki et al., 2017; Kim et al., 2019; Hoffmann et al., 2026), which are too few for a verdict. Two of the five are photoemission values that their authors think 0.3 and 0.4 eV too small, and two more junctions were left out since laboratories disagree. Its mean error was 0.58 eV in a value, more than the measured values' mean size of 0.34 eV, and 0.43 eV in a change between two junctions, which beats predicting no change (0.73 eV) only through one of the five. Two barriers calculated as 1.1 eV were measured as 0.16 and 0.30 eV, and one calculated as −0.54 eV as 0.15 eV. HSE06, which hadn't been chosen beforehand, did better on the same five, with 0.37 eV in a value and 0.16 eV in a change. The barrier for electrons did worse than predicting no change, with a mean error of 1.2 eV on six junctions, whose values were derived from valence offsets and gaps, or from tunnelling fits that their authors call underestimates (Kim et al., 2017 and 2019; Cho et al., 2021). Alloys and the gaps are unchecked.", "properties": {"barrier for holes": {"bar": "missed, with too few cases, an error in a change of 0.43 eV, against a bar of 0.35 and 0.73 for predicting no change, and an error in a value of 0.58 eV, against a bar of 0.17", "least_change_taken_as_resolved": "0.75 eV"}}, "failed": {"barrier for electrons": "an error in a change of 0.83 eV, against a bar of 0.13 and 0.27 for predicting no change"}}, "warnings": "An alloy is one small ordered cell, the interfaces are undoped, and the atoms don't vibrate. Whether a layer could be grown, or would relax its strain, separate or take another structure, is untested. Each bulk layer keeps a centre of inversion, so a ferroelectric is calculated unpolarised. The superlattice's free planes can polarise. In five junctions with a titanate, barring their moves in the plane changed the r²SCAN line-up by up to 0.05 eV. Relaxed in the DFT code's r²SCAN, eleven alloys' lattice constants lay from 0.1% below to 0.8% above the interpolated ones, so an alloy's strains can be out by that much. Two B cations in equal amounts are in rock-salt order, whose gap may be far from a random alloy's. The layers share an AO plane at one interface and a BO₂ plane at the other, and the barriers are the mean of the two. Those planes leave no charge even where the cations' valences differ, so any electron gas is left out.", "definitions": "The barrier for electrons is the second layer's conduction edge less the first's, and that for holes is the first's valence edge less the second's. Of the four methods, the last is the result, and the only one that the check against measurements speaks of. The substrate only sets the lattice in the plane. Strain is positive under tension, against a lattice that in an alloy is interpolated linearly between calculated ones.", "barriers_from_the_first_layer_into_the_second_eV": {"r²SCAN": {"electrons": -0.182, "holes": 0.932}, "HSE06": {"electrons": -0.373, "holes": 1.235}, "dielectric-dependent hybrid": {"electrons": -0.19, "holes": 1.315}, "that hybrid with spin–orbit coupling": {"electrons": -0.182, "holes": 1.313}}, "calculated_alignment": "staggered (type II)", "layers": [{"material": "PbHf₀.₂₅Ti₀.₇₅O₃", "is_an_ordered_model_of_an_alloy": true, "strains_along_the_cell_vectors_in_the_plane_percent": [-2.4, -2.4], "principal_strains_in_the_plane_percent": [-2.4, -2.4], "strain_along_the_growth_percent": 2.51, "mean_bonds_A": {"Hf–O": 2.061, "Ti–O": 1.966}, "mean_B_O_B_angles_degrees": {"in the plane": 164.5, "across the plane": 179.7}, "electronic_permittivity_r2scan": 7.12, "share_of_exact_exchange": 0.14, "orbitals_of_the_edges_r2scan": {"valence": {"O 2p": 0.733, "Pb 6s": 0.263}, "conduction": {"Ti 3d": 1.0}}, "gap_eV": {"r²SCAN": 1.741, "HSE06": 2.539, "dielectric-dependent hybrid": 2.425, "that hybrid with spin–orbit coupling": 2.401}, "structure_before_relaxing_A": {"symbols": ["O", "O", "O", "O", "O", "O", "O", "O", "O", "O", "O", "O", "Hf", "Ti", "Ti", "Ti", "Pb", "Pb", "Pb", "Pb"], "cell": [[5.492, 0.0, 0.0], [0.0, 5.492, 0.0], [0.0, 0.0, 8.073785]], "positions": [[1.2357, 1.5103, -0.201864], [3.9817, 1.2357, 0.201864], [1.5103, 4.2563, -0.201864], [4.2563, 3.9817, 0.201864], [0.274573, 0.0, 2.018446], [2.471427, 2.746, 2.018446], [1.2357, 1.5103, 4.238757], [3.9817, 1.2357, 3.835028], [1.5103, 4.2563, 4.238757], [4.2563, 3.9817, 3.835028], [-0.274573, 0.0, 6.055339], [3.020573, 2.746, 6.055339], [0.0, 0.0, 0.0], [2.746, 2.746, 0.0], [0.0, 0.0, 4.036893], [2.746, 2.746, 4.036893], [2.746, 0.0, 2.018446], [0.0, 2.746, 2.018446], [2.746, 0.0, 6.055339], [0.0, 2.746, 6.055339]]}, "structure_after_relaxing_A": {"symbols": ["O", "O", "O", "O", "O", "O", "O", "O", "O", "O", "O", "O", "Hf", "Ti", "Ti", "Ti", "Pb", "Pb", "Pb", "Pb"], "cell": [[5.492, 0.0, 0.0], [0.0, 5.492, 0.0], [-0.000141, -0.001353, 8.15675]], "positions": [[1.130758, 1.701217, 8.154805], [3.789437, 1.13091, 0.003711], [1.702422, 4.359737, 8.153039], [4.3611, 3.78943, 0.001944], [0.004617, -0.002234, 2.094118], [2.740792, 2.747809, 2.055092], [1.46368, 1.281946, 4.080003], [4.209298, 1.463069, 4.074433], [1.282561, 4.027578, 4.082317], [4.028179, 4.208701, 4.076747], [5.487242, 0.000881, 6.062631], [2.751066, 2.742838, 6.101657], [-0.0, -0.0, 0.0], [2.746, 2.746, 0.0], [-7.1e-05, -0.000676, 4.078375], [2.745929, 2.745324, 4.078375], [2.745553, -0.001477, 2.099325], [0.002009, 2.745698, 2.099363], [2.746305, 0.000124, 6.057424], [-0.00215, 2.744949, 6.057386]]}}, {"material": "NaNbO₃", "is_an_ordered_model_of_an_alloy": false, "strains_along_the_cell_vectors_in_the_plane_percent": [0.0, 0.0], "principal_strains_in_the_plane_percent": [0.0, 0.0], "strain_along_the_growth_percent": 0.15, "mean_bonds_A": {"Nb–O": 1.984}, "mean_B_O_B_angles_degrees": {"in the plane": 156.2, "across the plane": 157.5}, "electronic_permittivity_r2scan": 5.57, "share_of_exact_exchange": 0.18, "orbitals_of_the_edges_r2scan": {"valence": {"O 2p": 0.995}, "conduction": {"O 2p": 0.02, "Nb 4d": 0.98}}, "gap_eV": {"r²SCAN": 2.491, "HSE06": 3.401, "dielectric-dependent hybrid": 3.551, "that hybrid with spin–orbit coupling": 3.531}, "structure_before_relaxing_A": {"symbols": ["O", "O", "O", "O", "O", "O", "O", "O", "O", "O", "O", "O", "Nb", "Nb", "Nb", "Nb", "Na", "Na", "Na", "Na"], "cell": [[5.492, 0.0, 0.0], [0.0, 5.492, 0.0], [0.0, 0.0, 7.767]], "positions": [[1.2357, 1.5103, -0.194172], [3.9817, 1.2357, 0.194172], [1.5103, 4.2563, -0.194172], [4.2563, 3.9817, 0.194172], [0.274605, 0.0, 1.94175], [2.471395, 2.746, 1.94175], [1.2357, 1.5103, 4.077672], [3.9817, 1.2357, 3.689328], [1.5103, 4.2563, 4.077672], [4.2563, 3.9817, 3.689328], [-0.274605, 0.0, 5.82525], [3.020605, 2.746, 5.82525], [0.0, 0.0, 0.0], [2.746, 2.746, 0.0], [0.0, 0.0, 3.8835], [2.746, 2.746, 3.8835], [2.746, 0.0, 1.94175], [0.0, 2.746, 1.94175], [2.746, 0.0, 5.82525], [0.0, 2.746, 5.82525]]}, "structure_after_relaxing_A": {"symbols": ["O", "O", "O", "O", "O", "O", "O", "O", "O", "O", "O", "O", "Nb", "Nb", "Nb", "Nb", "Na", "Na", "Na", "Na"], "cell": [[5.492, 0.0, 0.0], [0.0, 5.492, 0.0], [0.0, 0.0, 7.778423]], "positions": [[1.157296, 1.586219, 7.504039], [3.903296, 1.159781, 0.274384], [1.588704, 4.332219, 7.504039], [4.334704, 3.905781, 0.274384], [0.378825, 0.0788, 1.944606], [2.367175, 2.8248, 1.944606], [1.157296, 1.586219, 4.163596], [3.903296, 1.159781, 3.614827], [1.588704, 4.332219, 4.163596], [4.334704, 3.905781, 3.614827], [5.113175, -0.0788, 5.833817], [3.124825, 2.6672, 5.833817], [0.0, 0.0, 0.0], [2.746, 2.746, 0.0], [0.0, 0.0, 3.889212], [2.746, 2.746, 3.889212], [2.76363, -0.13795, 1.944606], [-0.01763, 2.60805, 1.944606], [2.72837, 0.13795, 5.833817], [0.01763, 2.88395, 5.833817]]}}], "superlattice": {"thicknesses_A": {"NaNbO₃": 21.4, "PbHf₀.₂₅Ti₀.₇₅O₃": 26.5}, "atoms_held": [1, 3, 6, 8, 11, 14, 17, 20, 23, 26, 29, 31, 34, 36, 39, 42, 45, 48, 51, 53, 56, 59, 63, 66, 70, 73, 76, 79, 82, 85, 89, 92, 95, 98, 102, 105, 108, 111, 115, 118], "structure_before_relaxing_A": {"symbols": ["O", "O", "O", "O", "O", "O", "O", "O", "O", "O", "O", "O", "O", "O", "O", "O", "O", "O", "O", "O", "O", "O", "O", "O", "O", "O", "O", "O", "O", "O", "O", "O", "O", "Nb", "Nb", "Nb", "Nb", "Nb", "Nb", "Nb", "Nb", "Nb", "Nb", "Nb", "Na", "Na", "Na", "Na", "Na", "Na", "Na", "Na", "Na", "Na", "Na", "O", "O", "O", "O", "O", "O", "O", "O", "O", "O", "O", "O", "O", "O", "O", "O", "O", "O", "O", "O", "O", "O", "O", "O", "O", "O", "O", "O", "O", "O", "O", "O", "O", "O", "O", "O", "O", "O", "O", "Hf", "Hf", "Hf", "Ti", "Ti", "Ti", "Ti", "Ti", "Ti", "Ti", "Ti", "Ti", "Ti", "Pb", "Pb", "Pb", "Pb", "Pb", "Pb", "Pb", "Pb", "Pb", "Pb", "Pb", "Pb", "Pb"], "cell": [[5.492, 0.0, 0.0], [0.0, 5.492, 0.0], [-0.000458, -0.004397, 47.900101]], "positions": [[1.156838, 1.581822, 47.625717], [1.157296, 1.586219, 7.504039], [1.157296, 1.586219, 15.282462], [3.903296, 1.159781, 8.052807], [3.903296, 1.159781, 15.83123], [1.588246, 4.327822, 47.625717], [1.588704, 4.332219, 7.504039], [1.588704, 4.332219, 15.282462], [4.334704, 3.905781, 8.052807], [4.334704, 3.905781, 15.83123], [0.378825, 0.0788, 1.944606], [0.378825, 0.0788, 9.723029], [0.378825, 0.0788, 17.501452], [2.367175, 2.8248, 1.944606], [2.367175, 2.8248, 9.723029], [2.367175, 2.8248, 17.501452], [1.157296, 1.586219, 4.163596], [1.157296, 1.586219, 11.942019], [1.157296, 1.586219, 19.720442], [3.903296, 1.159781, 3.614827], [3.903296, 1.159781, 11.39325], [3.903296, 1.159781, 19.171673], [1.588704, 4.332219, 4.163596], [1.588704, 4.332219, 11.942019], [1.588704, 4.332219, 19.720442], [4.334704, 3.905781, 3.614827], [4.334704, 3.905781, 11.39325], [4.334704, 3.905781, 19.171673], [5.113175, 5.4132, 5.833817], [5.113175, 5.4132, 13.61224], [3.124825, 2.6672, 5.833817], [3.124825, 2.6672, 13.61224], [3.124825, 2.6672, 21.390663], [-0.0, -0.0, -0.0], [-0.0, -0.0, 7.778423], [-0.0, -0.0, 15.556846], [2.746, 2.746, 7.778423], [2.746, 2.746, 15.556846], [-0.0, -0.0, 3.889212], [-0.0, -0.0, 11.667635], [-0.0, -0.0, 19.446058], [2.746, 2.746, 3.889212], [2.746, 2.746, 11.667635], [2.746, 2.746, 19.446058], [2.76363, 5.35405, 1.944606], [2.76363, 5.35405, 9.723029], [2.76363, 5.35405, 17.501452], [5.47437, 2.60805, 1.944606], [5.47437, 2.60805, 9.723029], [5.47437, 2.60805, 17.501452], [2.72837, 0.13795, 5.833817], [2.72837, 0.13795, 13.61224], [0.01763, 2.88395, 5.833817], [0.01763, 2.88395, 13.61224], [0.01763, 2.88395, 21.390663], [1.130864, 1.702232, 23.427906], [1.130723, 1.700879, 31.584656], [1.130582, 1.699526, 39.741406], [3.789402, 1.130572, 23.433562], [3.789261, 1.129219, 31.590312], [3.78912, 1.127866, 39.747062], [3.789437, 1.13091, 0.003711], [1.702528, 4.360752, 23.42614], [1.702387, 4.359399, 31.58289], [1.702246, 4.358046, 39.73964], [4.361065, 3.789092, 23.431795], [4.360924, 3.787739, 31.588545], [4.360783, 3.786386, 39.745295], [4.3611, 3.78943, 0.001944], [0.004582, 5.489428, 25.523969], [0.004441, 5.488075, 33.680719], [0.0043, 5.486722, 41.837469], [2.740757, 2.747471, 25.484943], [2.740616, 2.746118, 33.641693], [2.740475, 2.744765, 41.798443], [1.463645, 1.281608, 27.509854], [1.463504, 1.280255, 35.666604], [1.463363, 1.278902, 43.823354], [4.209263, 1.462731, 27.504284], [4.209122, 1.461378, 35.661034], [4.208981, 1.460025, 43.817784], [1.282526, 4.02724, 27.512168], [1.282385, 4.025887, 35.668918], [1.282244, 4.024534, 43.825668], [4.028144, 4.208363, 27.506598], [4.028003, 4.20701, 35.663348], [4.027862, 4.205657, 43.820098], [5.487348, 0.001896, 21.335732], [5.487207, 0.000543, 29.492482], [5.487066, -0.00081, 37.649232], [5.486925, -0.002163, 45.805982], [2.751031, 2.7425, 29.531508], [2.75089, 2.741147, 37.688258], [2.750749, 2.739794, 45.845008], [-3.5e-05, -0.000338, 23.429851], [-0.000176, -0.001691, 31.586601], [-0.000317, -0.003044, 39.743351], [2.745965, 2.745662, 23.429851], [2.745824, 2.744309, 31.586601], [2.745683, 2.742956, 39.743351], [2.746, 2.746, 0.0], [-0.000106, -0.001014, 27.508226], [-0.000247, -0.002367, 35.664976], [-0.000388, -0.00372, 43.821726], [2.745894, 2.744986, 27.508226], [2.745753, 2.743633, 35.664976], [2.745612, 2.74228, 43.821726], [2.745518, -0.001815, 25.529176], [2.745377, 5.488832, 33.685926], [2.745236, 5.487479, 41.842676], [0.001974, 2.74536, 25.529214], [0.001833, 2.744007, 33.685964], [0.001692, 2.742654, 41.842714], [2.746411, 0.001139, 21.330525], [2.74627, -0.000214, 29.487275], [2.746129, -0.001567, 37.644025], [2.745988, -0.00292, 45.800775], [5.489815, 2.744611, 29.487237], [5.489674, 2.743258, 37.643987], [5.489533, 2.741905, 45.800737]]}, "structure_after_relaxing_A": {"symbols": ["O", "O", "O", "O", "O", "O", "O", "O", "O", "O", "O", "O", "O", "O", "O", "O", "O", "O", "O", "O", "O", "O", "O", "O", "O", "O", "O", "O", "O", "O", "O", "O", "O", "Nb", "Nb", "Nb", "Nb", "Nb", "Nb", "Nb", "Nb", "Nb", "Nb", "Nb", "Na", "Na", "Na", "Na", "Na", "Na", "Na", "Na", "Na", "Na", "Na", "O", "O", "O", "O", "O", "O", "O", "O", "O", "O", "O", "O", "O", "O", "O", "O", "O", "O", "O", "O", "O", "O", "O", "O", "O", "O", "O", "O", "O", "O", "O", "O", "O", "O", "O", "O", "O", "O", "O", "Hf", "Hf", "Hf", "Ti", "Ti", "Ti", "Ti", "Ti", "Ti", "Ti", "Ti", "Ti", "Ti", "Pb", "Pb", "Pb", "Pb", "Pb", "Pb", "Pb", "Pb", "Pb", "Pb", "Pb", "Pb", "Pb"], "cell": [[5.492, 0.0, 0.0], [0.0, 5.492, 0.0], [-0.000458, -0.004397, 47.900101]], "positions": [[1.247096, 1.557513, 47.708843], [1.157296, 1.586219, 7.504039], [1.132457, 1.587447, 15.255148], [3.903296, 1.159781, 8.052807], [3.859878, 1.10628, 15.786922], [1.60355, 4.306756, 47.736202], [1.588704, 4.332219, 7.504039], [1.597567, 4.332004, 15.313388], [4.334704, 3.905781, 8.052807], [4.364804, 3.867956, 15.834322], [0.295067, 0.053329, 1.934304], [0.378825, 0.0788, 9.723029], [0.335866, 0.162016, 17.486275], [2.475227, 2.768744, 1.923436], [2.367175, 2.8248, 9.723029], [2.4036, 2.747019, 17.488942], [1.121773, 1.583305, 4.131905], [1.157296, 1.586219, 11.942019], [1.098999, 1.665318, 19.714499], [3.844251, 1.077193, 3.644512], [3.903296, 1.159781, 11.39325], [3.889696, 1.173929, 19.263306], [1.621233, 4.333204, 4.121369], [1.588704, 4.332219, 11.942019], [1.649404, 4.415444, 19.504566], [4.398986, 3.827123, 3.640449], [4.334704, 3.905781, 11.39325], [4.348975, 3.922886, 19.163706], [5.119177, 5.386969, 5.831517], [5.113175, 5.4132, 13.61224], [3.108228, 2.647799, 5.827143], [3.124825, 2.6672, 13.61224], [2.972276, 2.870904, 21.407112], [-0.053779, -0.041012, 0.02994], [0.0, 0.0, 7.778423], [-0.023845, 0.116688, 15.527135], [2.746, 2.746, 7.778423], [2.776738, 2.850047, 15.575433], [-0.046117, 0.11785, 3.909737], [0.0, 0.0, 11.667635], [-0.023969, -0.080904, 19.383542], [2.785207, 2.868091, 3.872978], [2.746, 2.746, 11.667635], [2.670608, 2.681049, 19.497204], [2.680254, 5.487575, 1.849771], [2.76363, 5.35405, 9.723029], [2.72206, 5.409127, 17.49782], [5.501662, 2.681602, 1.862368], [5.47437, 2.60805, 9.723029], [5.493581, 2.625795, 17.511695], [2.707028, 0.189915, 5.823191], [2.72837, 0.13795, 13.61224], [0.032362, 2.929617, 5.825479], [0.01763, 2.88395, 13.61224], [-0.078764, 2.776963, 21.557682], [1.18456, 1.676328, 23.289895], [1.130723, 1.700879, 31.584656], [1.122178, 1.714246, 39.726558], [3.824267, 1.157681, 23.532202], [3.789261, 1.129219, 31.590312], [3.802083, 1.147477, 39.769583], [3.984269, 1.232412, 0.085567], [1.692139, 4.34442, 23.470621], [1.702387, 4.359399, 31.58289], [1.712897, 4.380514, 39.727458], [4.338689, 3.827903, 23.597222], [4.360924, 3.787739, 31.588545], [4.358188, 3.80128, 39.763924], [4.321054, 3.933516, 0.101504], [0.109666, 5.479342, 25.555309], [0.004441, 5.488075, 33.680719], [0.091921, 5.538379, 41.84812], [2.673045, 2.66286, 25.506113], [2.740616, 2.746118, 33.641693], [2.709458, 2.804107, 41.787299], [1.470712, 1.255459, 27.584783], [1.463504, 1.280255, 35.666604], [1.432521, 1.374409, 43.89587], [4.185583, 1.37925, 27.507028], [4.209122, 1.461378, 35.661034], [4.219678, 1.480121, 43.79276], [1.328828, 4.008925, 27.549171], [1.282385, 4.025887, 35.668918], [1.375651, 4.140067, 43.892342], [4.096529, 4.107611, 27.469092], [4.028003, 4.20701, 35.663348], [4.096484, 4.209028, 43.770018], [5.323809, -0.143027, 21.382051], [5.474377, -0.067942, 29.502265], [5.487066, -0.00081, 37.649232], [5.425714, 0.026744, 45.855913], [2.796435, 2.714584, 29.542705], [2.75089, 2.741147, 37.688258], [2.902356, 2.815776, 45.815657], [0.006467, 0.019195, 23.444862], [-0.000176, -0.001691, 31.586601], [-0.003915, -0.009232, 39.743058], [2.748197, 2.750158, 23.545179], [2.745824, 2.744309, 31.586601], [2.736528, 2.731569, 39.770157], [2.654963, 2.721596, 0.047892], [-0.002015, 0.058369, 27.513671], [-0.000247, -0.002367, 35.664976], [-0.040698, -0.053973, 43.828052], [2.719383, 2.793079, 27.557135], [2.745753, 2.743633, 35.664976], [2.727137, 2.682038, 43.870164], [2.736434, 0.057611, 25.575071], [2.745377, 5.488832, 33.685926], [2.692917, 5.374779, 41.836901], [-0.028797, 2.820072, 25.533389], [0.001833, 2.744007, 33.685964], [-0.023834, 2.67575, 41.836127], [2.745012, -0.027406, 21.559538], [2.739834, 0.057751, 29.508476], [2.746129, -0.001567, 37.644025], [2.656543, -0.111022, 45.801847], [5.447914, 2.806602, 29.499366], [5.489674, 2.743258, 37.643987], [5.407181, 2.655351, 45.798748]]}}, "run_times": ["r²SCAN relaxation of a strained layer in the DFT code, 4 runs (20 atoms): 21 to 102 s each on 16 vCPUs (AMD EPYC, Intel Xeon).", "r²SCAN bands and permittivity of a strained layer in the DFT code, 2 runs (20 atoms): 62 to 107 s each on 16 vCPUs (AMD EPYC).", "r²SCAN, HSE06, dielectric-dependent hybrid and spin–orbit levels of a strained layer in the DFT code, 2 runs (20 atoms): 107 to 297 s each on 16 vCPUs (AMD EPYC, Intel Xeon).", "r²SCAN relaxation of the superlattice (120 atoms): 338 s on 16 vCPUs (AMD EPYC)."]}